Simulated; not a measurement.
{"formula": "Rb2HfI2Cl4", "space_group": "I4/mmm", "property": "band gap", "method": {"name": "HSE06, without phonons or spin–orbit coupling, but for the values that name the coupling", "program": "dft"}, "notes": ["The change that spin–orbit coupling makes to the gap is from HSE06 made self-consistent with it."], "values": {"band_gap_eV": 4.07, "gap_type": "direct", "valence_top_at": "Γ", "conduction_bottom_at": "Γ", "least_direct_gap_eV": 4.07, "band_gap_with_spin_orbit_eV": 3.76, "least_direct_gap_with_spin_orbit_eV": 3.76}, "structure": {"cell": {"a": 7.471, "c": 10.726}, "sites": [["Rb", "4d", 0, 0.5, 0.25], ["Hf", "2a", 0, 0, 0], ["I", "4e", 0, 0, 0.2668], ["Cl", "8h", 0.2308, 0.2308, 0]], "relaxed_in": "r²SCAN+rVV10", "starting_structure": "a calculated one from the Alexandria database"}, "ground_state": {"method": "r²SCAN+rVV10", "program": "dft", "energy_above_hull_meV_per_atom": 20, "band_gap_eV": 3.34, "band_gap_with_spin_orbit_eV": 3.03, "magnetic_order": "none"}, "notes_on_the_results": {"on_the_method": {"known_error": "In our tests on ten ionic halides to which it gave 4 to 6 eV, HSE06 was 1.1 to 2.6 eV narrower than the measured band gap."}}, "run_times": {"this_property": ["HSE06 single point with band energies (9 atoms, 16 k-points, bands at 2 k-points): 27 s on 16 vCPUs (Intel Xeon).", "HSE06 single point (9 atoms, 16 k-points): 9 s on 16 vCPUs (Intel Xeon).", "HSE06+SOC single point (9 atoms, 16 k-points): 87 s on 16 vCPUs (Intel Xeon).", "Together these used 33 vCPU-minutes."]}}